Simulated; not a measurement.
{"what": "The passage of one Ca atom through graphene with a divacancy.", "series": ["Metals through graphene with a divacancy (the metal changes)", "Ca through openings in graphene (the opening changes)", "Ca through sheets with a divacancy (the sheet changes)"], "method": "Plane-wave PAW DFT in our DFT code, with a smooth cutoff about 390 eV, Gaussian smearing of 0.05 eV, a dipole correction and a search for lower electronic states at each minimum and top. Structures, and every value that names no other method, are from r²SCAN+rVV10 on a shifted 2×2 k-mesh, at its own lattice constant. The values of HSE06+rVV10, rev-vdW-DF2, RPBE are single points at those structures, and not their own minima or saddles. HSE06's rVV10 has our DFT code's own fitted damping. RPBE has no dispersion. Each value under energies includes the change that r²SCAN+rVV10 gave on a shifted 4×4 k-mesh. The periodic cell is neutral, with one guest, and the sheet free-standing, with no substrate, metal film or field. Energies are static, with no zero-point or thermal terms, and with collinear spin and no spin–orbit coupling.", "search": "The learned potential PET-MAD-S 1.6 proposed the structures: it dropped the atom on up to ten spots of each face (or of one, where they're alike) and put it at 16 random places in the sheet, all within 2.5 Å of the defect's middle, and relaxed 11 ways through, of which 1 had its minima relaxed in DFT. The minima and tops given here were then relaxed in r²SCAN+rVV10, with every atom free and the cell fixed, the tops by a climbing elastic band. The atom was also dropped into the widest channel in r²SCAN+rVV10 itself. The path is the lowest over all those hops, which may be joined through copies by symmetry. Hops that looked far lower than the highest weren't climbed. No path was tried on which the atom stays behind in place of one of the sheet's, so a lower route may exist.", "lab_check": "The barriers are unchecked, as we found no measured one for a metal's passage through a known opening. Against related measurements, mostly on supported sheets or bulk crystals, r²SCAN+rVV10 missed two of our marks. Taking a top under the free atom's energy plus 0.3 eV as passable, it gave 4 of 5 reported outcomes (3 of them inferred with DFT's help), but not the only one that was blocked, Au at bilayer silica. For K on graphene it gave a binding 46% (0.46 eV) stronger, and a height just over 7% lower, than those on graphite, against marks of 25% and 7%. It met our marks on 6 bond lengths in graphene's holes (1.2% off on average; 4 are EXAFS fits of N-doped carbon powders) and on adatoms' sites and magnetism (5 of 6 right, but not Co's site).", "known_errors": "The search can miss a lower path or minimum. A second one, with other random starts and twice the effort, moved 5 of 58 random cases' barriers by over 0.1 eV: one down by 0.4 eV (53%), and four up by 8 to 14%. Another learned potential led DFT to a barrier over 0.1 eV lower in 2 of 27 (by 4 to 5%), and to such a deeper minimum in 1 of 28 (by 7% of its binding). Cells about twice as large moved 10 barriers by 0.05 eV on average (1.5% of their mean, but 45% of the smallest), and their binding energies by up to 7%, though the cases that depend most on the k-mesh weren't among them. In 4 cases VASP, on the same structures, differed by up to 0.02 eV in the barrier (at most 8%) and up to 0.13 eV in the binding energy (29% of that one).", "definitions": "A minimum counts if the guest has pulled none of the sheet's atoms from its place and lies within 3.3 Å of the defect's axis, or else only where no other was found. A landing is the lowest such one that an atom dropped from that side relaxed into, which can lie within the sheet, or at which the proposed paths stopped at over 0.5 Å from the middle on that side, if the way from there has the same top. A barrier is the path's top over that landing, so it leaves out the energy to get away again afterwards. The binding energy is the free atom's and the empty sheet's, less that of the deepest minimum that counts, which needn't lie on the path. A height is over the sheet's middle plane, as that lies about the atom. The solid metal is fcc Ca.", "empty_sheet": {"cell": "C70", "unstrained_lattice_constant_A": 2.455, "faces_are_alike": true, "widest_straight_channel_radius_to_the_nuclei_A": 1.77, "buckling_A": 0.01, "cell_moment_muB": {"r²SCAN+rVV10": 0.0, "HSE06+rVV10": 0.0, "rev-vdW-DF2": 0.0, "RPBE": 0.0}, "work_function_of_the_upper_face_eV": 4.47, "about": "This is the lowest form that was found from starts near the plain cut. One whose atoms have hopped to other sites could be lower.", "largest_move_as_the_opening_relaxed_A": 0.34}, "free_atom_moment_muB": {"r²SCAN+rVV10": 0.0, "HSE06+rVV10": 0.0, "rev-vdW-DF2": 0.0, "RPBE": 0.0}, "energies": {"barrier_from_above_eV": {"r²SCAN+rVV10": 3.12, "HSE06+rVV10": 3.52, "rev-vdW-DF2": 3.25, "RPBE": 3.51}, "binding_energy_eV": {"r²SCAN+rVV10": 3.34, "HSE06+rVV10": 3.12, "rev-vdW-DF2": 2.86, "RPBE": 2.31}, "top_over_the_free_atom_eV": {"r²SCAN+rVV10": -0.22, "HSE06+rVV10": 0.4, "rev-vdW-DF2": 0.39, "RPBE": 1.2}, "deepest_minimum_over_the_solid_metal_eV": {"r²SCAN+rVV10": -1.11}, "top_over_the_solid_metal_eV": {"r²SCAN+rVV10": 2.01}, "deepest_minimum_over_an_adatom_on_the_perfect_sheet_eV": {"r²SCAN+rVV10": -2.15, "HSE06+rVV10": -2.22, "rev-vdW-DF2": -1.95, "RPBE": -1.96}, "top_over_an_adatom_on_the_perfect_sheet_eV": {"r²SCAN+rVV10": 0.97, "HSE06+rVV10": 1.3, "rev-vdW-DF2": 1.31, "RPBE": 1.55}}, "agreement": {"barrier_from_above": "The 4 functionals span 0.40 eV (13% of r²SCAN+rVV10's value), and agree on the sign.", "binding_energy": "The 4 functionals span 1.03 eV (31% of r²SCAN+rVV10's value), and agree on the sign.", "top_over_the_free_atom": "The 4 functionals span 1.42 eV (645% of r²SCAN+rVV10's value), and differ in sign."}, "rates": {"about": "log₁₀ of the passages a second of an atom at the upper landing, by Arrhenius's law with an assumed, and not calculated, attempt frequency of 10¹³ per second. It leaves out getting away on the far side, and the atom's leaving by easier ways.", "at_100_C": {"r²SCAN+rVV10": -29.1, "HSE06+rVV10": -34.5, "rev-vdW-DF2": -30.9, "RPBE": -34.4, "spread_in_decades": 5.4}, "at_400_C": {"r²SCAN+rVV10": -10.4, "HSE06+rVV10": -13.4, "rev-vdW-DF2": -11.3, "RPBE": -13.3, "spread_in_decades": 3.0}}, "landing_from_above": {"height_A": 1.71, "nearest_neighbours_A": {"C": [2.46, 2.46, 2.46, 2.46]}, "guest_hirshfeld_moment_muB": 0.0, "guest_bader_charge_e": 1.49, "largest_move_of_a_sheet_atom_A": 0.08, "cell_moment_muB": {"r²SCAN+rVV10": 0.0, "HSE06+rVV10": 0.0, "rev-vdW-DF2": 0.0, "RPBE": 0.0}, "work_function_of_the_upper_face_eV": 2.98}, "top_of_the_path": {"height_A": -0.0, "nearest_neighbours_A": {"C": [2.17, 2.17, 2.17, 2.17, 2.69, 2.69, 2.69, 2.69]}, "guest_hirshfeld_moment_muB": 0.0, "guest_bader_charge_e": 1.35, "sheet_bonds_opened": ["C–C from 1.81 to 3.06 Å", "C–C from 1.81 to 3.06 Å"], "largest_move_of_a_sheet_atom_A": 0.84, "cell_moment_muB": {"r²SCAN+rVV10": 0.0, "HSE06+rVV10": 0.0, "rev-vdW-DF2": 0.0, "RPBE": 0.0}, "work_function_of_the_upper_face_eV": 4.43, "energy_of_bending_the_sheet_alone_eV": 4.04}, "path": {"about": "From above to below, in r²SCAN+rVV10, without the finer mesh. Energies count from the landing from above, and the images' include the smearing's entropy.", "steps": [{"minimum_eV": 0.0, "height_A": 1.71, "nearest_neighbours_A": {"C": [2.46, 2.46, 2.46, 2.46]}}, {"hop": "climbed", "top_eV": 3.13, "images_height_A": [1.71, 1.53, 1.42, -0.0, -1.22, -1.51, -1.61, -1.71], "images_eV": [0.0, 0.36, 0.71, 3.13, 1.11, 0.41, 0.55, 0.0], "images_cell_moment_muB": [0.0, 0.0, 0.0, 0.0, 0.0, 0.0, 0.0, 0.0], "its_dips_relaxed": [{"minimum_eV": 0.36, "height_A": -1.53, "nearest_neighbours_A": {"C": [2.41, 2.41, 2.41, 2.41]}}]}, {"minimum_eV": 0.0, "height_A": -1.71, "nearest_neighbours_A": {"C": [2.46, 2.46, 2.46, 2.46]}}], "crosses_this_far_from_the_axis_A": 0.0}, "structures": {"about": "Cartesian positions in Å, from r²SCAN+rVV10, of the guest and of 24 of the sheet's atoms about its way.", "cell": [[14.728, 0.0, 0.0], [-7.364, 12.755, 0.0], [0.0, 0.0, 14.0]], "empty": ["C -1.94 2.46 0.00", "C -0.87 1.54 0.00", "C -1.89 3.87 0.00", "C 1.89 -3.87 0.01", "C 0.87 -1.54 0.00", "C 1.94 -2.46 0.00", "C 1.77 0.02 0.00", "C 3.10 -0.45 0.00", "C 0.43 2.20 0.00", "C 1.69 1.48 0.00", "C -0.64 4.52 0.00", "C 0.53 3.72 0.00", "C 3.20 -1.84 0.01", "C 4.29 0.30 0.00", "C 2.95 2.32 0.00", "C -4.29 -0.30 0.00", "C -4.23 -1.71 0.00", "C -2.95 -2.32 0.00", "C -3.10 0.45 0.00", "C -1.77 -0.02 0.00", "C -3.20 1.84 0.00", "C -0.53 -3.72 0.00", "C -1.69 -1.48 0.00", "C -0.43 -2.20 0.00"], "landing_from_above": ["Ca -0.01 0.00 1.69", "C -1.97 2.46 -0.04", "C -0.92 1.50 -0.05", "C -1.90 3.86 -0.02", "C 1.90 -3.86 0.01", "C 0.92 -1.50 -0.03", "C 1.97 -2.46 -0.01", "C 1.75 -0.04 -0.03", "C 3.11 -0.48 -0.01", "C 0.44 2.19 -0.03", "C 1.67 1.47 -0.02", "C -0.64 4.52 0.00", "C 0.53 3.71 0.00", "C 3.22 -1.86 -0.02", "C 4.29 0.29 0.01", "C 2.95 2.31 0.01", "C -4.29 -0.29 -0.02", "C -4.23 -1.70 0.00", "C -2.95 -2.31 0.00", "C -3.11 0.48 -0.04", "C -1.75 0.04 -0.05", "C -3.22 1.86 -0.05", "C -0.53 -3.71 0.01", "C -1.67 -1.47 -0.03", "C -0.44 -2.19 -0.02"], "top_of_the_path": ["Ca 0.00 0.00 0.00", "C -1.85 2.51 -0.30", "C -0.65 1.95 -0.71", "C -1.85 3.93 -0.22", "C 1.85 -3.93 0.22", "C 0.65 -1.94 0.70", "C 1.85 -2.51 0.30", "C 2.01 0.41 -0.71", "C 3.10 -0.35 -0.30", "C 0.60 2.54 -0.66", "C 1.89 1.79 -0.66", "C -0.61 4.63 -0.28", "C 0.62 3.94 -0.41", "C 3.06 -1.77 0.00", "C 4.33 0.36 -0.23", "C 3.10 2.51 -0.41", "C -4.33 -0.36 0.22", "C -4.31 -1.78 0.28", "C -3.10 -2.51 0.41", "C -3.10 0.35 0.30", "C -2.01 -0.41 0.70", "C -3.06 1.77 0.00", "C -0.62 -3.94 0.41", "C -1.89 -1.79 0.65", "C -0.60 -2.54 0.65"]}, "run_times": ["relaxation with r²SCAN+rVV10 in our DFT code (2 atoms): 4 s on 8 vCPUs (AMD EPYC).", "starting structures, relaxed by the learned potential PET-MAD-S 1.6 (70 atoms): 71 s on 4 vCPUs (AMD EPYC).", "r²SCAN+rVV10 relaxations in our DFT code, with searches for lower electronic states, 22 runs (70 to 71 atoms): 85 to 307 s each on 16 vCPUs (AMD EPYC, Intel Xeon).", "a search for resting places and paths, by the learned potential PET-MAD-S 1.6 (71 atoms): 486 s on 8 vCPUs (AMD EPYC).", "r²SCAN+rVV10 climbing elastic band in our DFT code, with a search for lower electronic states at its top, 2 runs (71 atoms): 513 to 1,626 s each on 16 vCPUs (AMD EPYC, Intel Xeon).", "single points in our DFT code, with searches for lower electronic states, by r²SCAN+rVV10, rev-vdW-DF2, RPBE, 4 runs (1 to 71 atoms): 96 to 700 s each on 16 vCPUs (AMD EPYC, Intel Xeon).", "HSE06+rVV10 single point in our DFT code, started from r²SCAN+rVV10's, with searches for lower electronic states, 4 runs (1 to 71 atoms): 13 to 30 s each on one H200.", "single points in our DFT code, with searches for lower electronic states, by r²SCAN+rVV10 (70 atoms): 140 s on 16 vCPUs (AMD EPYC).", "r²SCAN+rVV10 relaxation of the solid metal in our DFT code (1 atoms): 36 s on 8 vCPUs (AMD EPYC)."]}